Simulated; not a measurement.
{"formula": "Ti8Sn2Te", "space_group": "C2/m", "property": "orbital make-up of the electronic states", "method": {"name": "r²SCAN, with Löwdin's projections of the states", "program": "our DFT code", "known_error": "In our tests on 61 crystals, our DFT code and VASP agreed within 0.05 eV on a centre and 1 point on a share nine times in ten, but another choice of orbitals often changes a share by 10 to 60% of itself, and typically moves a centre by 0.1 eV, or by 0.3 for an early metal's d and 0.7 for a metal's p."}, "notes": ["Our DFT code projects the states on free atoms' orbitals, made orthogonal by Löwdin's method, and our own script averages over energy, so counts and shares are approximate.", "A shell's centre is the mean energy of the middle 80% of its filled states, over all its element's atoms, and its marks are the means around their 10% and 90% points. Its count includes its share of the bonds, so a formally empty shell has one too.", "Energies are from the Fermi level, and states are counted down to −17 eV. A shell may have gaps between its marks, so its centre is a mean and needn't be a level. Weight in a distant band can pull a mark far out, and the centre too.", "Densities of states are of both spins, and are converged to about 5%, except beside narrow peaks and in dips. Those at the Fermi level are averaged over about 0.1 eV, so beside a steep edge they take in its tail.", "The rest of the states lies in shells that aren't named, such as most elements' outer s, or in no orbital, as between the atoms. Most metals' empty p shells aren't projected on, so their neighbours' counts and shares take in part of that weight.", "These states are calculated without spin–orbit coupling, which would split Sn 5p and Te 5p.", "The remaining notes are on the crystal's structure and ground state.", "r²SCAN can give a metal moments that are too large, or that the real one lacks, and can choose the wrong order."], "structure": {"cell": {"a": 16.009, "b": 4.795, "c": 5.259, "beta": 94.64}, "sites": [["Ti", "4i", 0.089, 0, 0.5343], ["Ti", "4i", 0.1719, 0, 0.1045], ["Ti", "4i", 0.2656, 0, 0.6682], ["Ti", "4i", 0.4544, 0, 0.733], ["Sn", "4i", 0.3505, 0, 0.2099], ["Te", "2a", 0, 0, 0]], "relaxed_in": "r²SCAN", "starting_structure": "a calculated one from the Alexandria database"}, "values": {"filled_shells": {"Ti 3d": {"electrons_per_atom": 3.0, "centre_eV": -1.36, "lower_mark_eV": -3.8, "upper_mark_eV": -0.4}, "Sn 5s": {"electrons_per_atom": 1.4, "centre_eV": -8.23, "lower_mark_eV": -8.9, "upper_mark_eV": -5.1}, "Sn 5p": {"electrons_per_atom": 3.3, "centre_eV": -3.06, "lower_mark_eV": -5.2, "upper_mark_eV": -1.3}, "Te 5s": {"electrons_per_atom": 1.6, "centre_eV": -13.33, "lower_mark_eV": -13.5, "upper_mark_eV": -10.1}, "Te 5p": {"electrons_per_atom": 4.3, "centre_eV": -5.16, "lower_mark_eV": -6.4, "upper_mark_eV": -2.4}}, "states_at_the_fermi_level_per_eV_per_atom": 0.53, "mean_states_per_eV_per_atom_in_ranges_from_the_fermi_level": {"−1.5 to 0 eV": 1.1, "−0.3 to 0 eV": 0.61, "0 to 0.3 eV": 0.71, "0 to 1.5 eV": 1.0}, "shares_at_the_fermi_level_percent": {"Ti 3d": 91, "Sn 5p": 2, "the rest": 7}, "states_at_the_fermi_level_per_eV_per_atom_of_its_element": {"Ti 3d": 0.66, "Sn 5s": 0.008, "Sn 5p": 0.055, "Te 5s": 0.003, "Te 5p": 0.025}}, "ground_state": {"method": "r²SCAN", "program": "our DFT code", "energy_above_hull_meV_per_atom": 67, "magnetic_order": "antiferromagnetic"}, "notes_on_the_results": {"notes": ["Within 1.5 eV of the Fermi level the density of states, per eV and atom and averaged over about 0.1 eV, is highest (1.94) at −0.90 eV. It stays above half of that from −1.63 to −0.53 eV, which reaches beyond those 1.5 eV. Within 1.5 eV of the Fermi level it is lowest (0.44) at −0.30 eV."]}, "run_times": {"this_property": ["Our DFT code, r²SCAN single point with density of states (11 atoms, 448 k-points, 2,548-point k-mesh for the density of states, spin-polarised): 12 min on 16 vCPUs (Intel Xeon)."]}}